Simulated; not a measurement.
{"material": "amorphous Sc₀.₇Zr₀.₃O₁.₆₅ on 4H-SiC", "family": "amorphous insulators on GaN and silicon carbide", "design": {"channel": "4H-SiC", "host": "Sc", "guest": "Zr", "share": 0.3, "nitrogen": 0}, "what": "one cell of amorphous Sc₀.₇Zr₀.₃O₁.₆₅", "formula": "Sc28Zr12O66", "method": "Quenched from the melt with the learned potential PET-MAD, which also gave the vibrations, and relaxed with its cell in r²SCAN (our DFT code). The gap with vibrations is from one snapshot, so its difference from the gap at rest is noisy. A gap is at Γ. It passes over one filled level for every 20 anions, and up to as many empty ones that are spread over fewer than ten atoms. The optical permittivity is from r²SCAN in VASP.", "check_against_measurements": {"summary": "Barriers for holes were compared with 18 photoemission values from three groups, mostly of simple oxides on GaN. A change of insulator within one group's values was 0.63 eV off, against 1.03 eV for predicting no change, but among the metal oxides alone it was hardly better than predicting no change. Barriers for electrons failed the same check (1.6 eV off, no better than no change), and oxynitrides, the interface's own dipole and the other properties are unchecked.", "properties": {"barrier for holes": {"bar": "missed, with an error in a change of 0.63 eV, where 0.5 was allowed and predicting no change gives 1.03", "least_change_taken_as_resolved": "0.65 eV"}}, "failed": {"barrier for electrons": "an error in a change of 1.63 eV, against a bar of 0.50 and 1.60 for predicting no change"}}, "known_limit": "Against 12 measured cases on GaN and SiC, ten of this method's conduction edges were within about 0.8 eV, as often high as low. MgO's was about 3 eV too low, and that of an oxide of Al and Ti 1.5 eV too high. So a change in the barrier for electrons between insulators was no better than predicting none.", "caveats": ["By our own rule, a cell is partly crystallised if its cations' strongest Bragg peak is over half a perfect crystal's. Glassy ones have 0.15 to 0.4 of it, and some lie between.", "The hybrid's gaps of these glasses can miss those of real films by about 2 eV either way. Silica's is 9.9 eV against a measured 8.9 (Afanas'ev and Stesmans, 2000), and MgO's barriers on GaN are 2.3 eV for holes and 0.1 for electrons, against a measured 1.2 and 2.8 (Supardan and colleagues, 2019)."], "quench_ps": 13.8, "partly_crystallised": false, "density_g_cm3": 4.046, "optical_permittivity_zz": 4.134, "gap_ev": {"r2scan": 4.4, "hse06": 5.557, "dielectric_dependent_pbe0": 6.245, "dielectric_dependent_pbe0_with_vibrations": 5.924}, "cations": {"Sc": {"anions_around": 5.893, "median_bond_angstrom": 2.113}, "Zr": {"anions_around": 6.0, "median_bond_angstrom": 2.098}}, "largest_force_left_ev_angstrom": 0.055, "structure_from_learned_potential": {"lattice_angstrom": [[11.23, 0.0, 0.0], [0.0, 11.23, 0.0], [0.0, 0.0, 11.23]], "sites_fractional": [["O", 0.2259, 0.3079, 0.0267], ["O", 0.4331, 0.7401, 0.5983], ["O", 0.0899, 0.4906, 0.704], ["O", 0.3618, 0.9924, 0.4792], ["O", 0.5259, 0.8865, 0.3111], ["O", 0.0054, 0.8213, 0.0025], ["Sc", 0.5566, 0.8256, 0.7173], ["Sc", 0.5072, 0.4932, 0.2126], ["Sc", 0.2892, 0.5809, 0.372], ["Sc", 0.8145, 0.23, 0.5122], ["Sc", 0.6047, 0.8181, 0.1668], ["Sc", 0.1385, 0.8769, 0.8493], ["Sc", 0.5369, 0.0653, 0.5584], ["O", 0.333, 0.4435, 0.7948], ["O", 0.0296, 0.8269, 0.256], ["O", 0.4237, 0.7974, 0.1176], ["Sc", 0.0251, 0.6897, 0.3808], ["O", 0.4724, 0.5746, 0.3902], ["O", 0.2214, 0.2521, 0.614], ["Sc", 0.0517, 0.0041, 0.26], ["O", 0.0127, 0.102, 0.6812], ["O", 0.0325, 0.4604, 0.9824], ["Zr", 0.3878, 0.6782, 0.9859], ["Sc", 0.5211, 0.7588, 0.4369], ["O", 0.2387, 0.7822, 0.9556], ["O", 0.6165, 0.6455, 0.1951], ["O", 0.6775, 0.1164, 0.4633], ["O", 0.6612, 0.0578, 0.1894], ["O", 0.029, 0.3825, 0.1996], ["Zr", 0.3627, 0.5956, 0.6888], ["Zr", 0.7793, 0.0441, 0.0424], ["Sc", 0.1334, 0.4052, 0.5449], ["O", 0.8873, 0.1532, 0.3508], ["Sc", 0.5031, 0.133, 0.8499], ["O", 0.9161, 0.6788, 0.5349], ["O", 0.8739, 0.2055, 0.9946], ["O", 0.1093, 0.8114, 0.5112], ["O", 0.7872, 0.4289, 0.0788], ["Sc", 0.2454, 0.1048, 0.0718], ["O", 0.4114, 0.1017, 0.0116], ["O", 0.9759, 0.3288, 0.489], ["O", 0.6414, 0.1438, 0.9737], ["Zr", 0.6183, 0.499, 0.4764], ["Sc", 0.1589, 0.4273, 0.8571], ["O", 0.5267, 0.4611, 0.6408], ["Zr", 0.0366, 0.666, 0.6626], ["O", 0.4829, 0.5323, 0.0336], ["Sc", 0.8585, 0.8124, 0.8655], ["O", 0.1632, 0.0432, 0.9176], ["O", 0.0904, 0.1569, 0.1705], ["Sc", 0.2777, 0.8446, 0.56], ["O", 0.2203, 0.7061, 0.6989], ["O", 0.5473, 0.2097, 0.6805], ["Zr", 0.1839, 0.1342, 0.7549], ["O", 0.8246, 0.6575, 0.0395], ["O", 0.8928, 0.992, 0.1733], ["O", 0.9985, 0.8408, 0.7334], ["O", 0.527, 0.3222, 0.1165], ["O", 0.7876, 0.2086, 0.6924], ["O", 0.1244, 0.565, 0.4577], ["Sc", 0.6766, 0.3223, 0.9924], ["O", 0.1178, 0.0707, 0.4161], ["O", 0.6704, 0.6634, 0.4929], ["O", 0.7303, 0.3805, 0.55], ["O", 0.8538, 0.0034, 0.8719], ["O", 0.326, 0.7666, 0.3882], ["Sc", 0.5141, 0.1484, 0.1467], ["Sc", 0.7645, 0.014, 0.3411], ["Sc", 0.7768, 0.798, 0.5591], ["Zr", 0.9043, 0.1638, 0.8106], ["O", 0.4306, 0.2275, 0.4933], ["O", 0.066, 0.2608, 0.8468], ["Sc", 0.0259, 0.9599, 0.5697], ["Zr", 0.8763, 0.7949, 0.1572], ["O", 0.2073, 0.964, 0.69], ["Sc", 0.1788, 0.4807, 0.1379], ["O", 0.9223, 0.6401, 0.8081], ["Sc", 0.3587, 0.9049, 0.276], ["O", 0.7362, 0.8668, 0.0302], ["O", 0.609, 0.8853, 0.5475], ["O", 0.2577, 0.5417, 0.9848], ["Sc", 0.4003, 0.3866, 0.973], ["Zr", 0.8729, 0.5223, 0.9369], ["O", 0.7721, 0.4012, 0.8481], ["Sc", 0.7652, 0.5467, 0.2053], ["O", 0.6583, 0.4421, 0.3115], ["O", 0.208, 0.9454, 0.1696], ["O", 0.5079, 0.9888, 0.7426], ["O", 0.3609, 0.1076, 0.2504], ["O", 0.1655, 0.6397, 0.2214], ["O", 0.871, 0.937, 0.4901], ["O", 0.3118, 0.4779, 0.5584], ["Zr", 0.0304, 0.2642, 0.3312], ["O", 0.3438, 0.2059, 0.7984], ["O", 0.7519, 0.8389, 0.2781], ["O", 0.5416, 0.3314, 0.8723], ["Sc", 0.0323, 0.2803, 0.0462], ["Sc", 0.6628, 0.3476, 0.7161], ["Sc", 0.1476, 0.7848, 0.1119], ["O", 0.1963, 0.3081, 0.3849], ["O", 0.7322, 0.7968, 0.7368], ["O", 0.3291, 0.4715, 0.2328], ["Zr", 0.395, 0.3169, 0.6529], ["O", 0.461, 0.6952, 0.8249], ["O", 0.897, 0.6415, 0.2669], ["Zr", 0.2915, 0.1553, 0.4132]]}, "structure_after_r2scan": {"lattice_angstrom": [[11.457, -0.048, 0.277], [-0.048, 11.094, -0.173], [0.277, -0.173, 11.018]], "sites_fractional": [["O", 0.2208, 0.3439, 0.02], ["O", 0.4355, 0.7413, 0.5967], ["O", 0.0891, 0.492, 0.7186], ["O", 0.3592, 0.9932, 0.4781], ["O", 0.5265, 0.8897, 0.3112], ["O", 0.0163, 0.8098, 0.9953], ["Sc", 0.5591, 0.8251, 0.7097], ["Sc", 0.4999, 0.4901, 0.2129], ["Sc", 0.2885, 0.5771, 0.39], ["Sc", 0.8156, 0.2259, 0.5064], ["Sc", 0.61, 0.8239, 0.1607], ["Sc", 0.1423, 0.8736, 0.8487], ["Sc", 0.5357, 0.0603, 0.5471], ["O", 0.3339, 0.4616, 0.815], ["O", 0.0265, 0.8218, 0.2501], ["O", 0.4365, 0.8098, 0.1103], ["Sc", 0.0267, 0.6842, 0.3746], ["O", 0.47, 0.5646, 0.3991], ["O", 0.2285, 0.2448, 0.6107], ["Sc", 0.0471, 0.9989, 0.2633], ["O", 0.0177, 0.1113, 0.6833], ["O", 0.0158, 0.463, 0.9913], ["Zr", 0.3852, 0.6871, 0.9865], ["Sc", 0.5259, 0.7506, 0.4254], ["O", 0.2577, 0.8149, 0.9584], ["O", 0.601, 0.649, 0.1996], ["O", 0.6783, 0.1164, 0.4548], ["O", 0.6608, 0.0521, 0.1873], ["O", 0.0361, 0.3788, 0.2074], ["Zr", 0.3657, 0.5998, 0.6932], ["Zr", 0.7836, 0.0457, 0.0395], ["Sc", 0.1319, 0.3999, 0.5589], ["O", 0.8957, 0.1483, 0.3453], ["Sc", 0.503, 0.1317, 0.8432], ["O", 0.9165, 0.6816, 0.5335], ["O", 0.8703, 0.2116, 0.0045], ["O", 0.1163, 0.8113, 0.5074], ["O", 0.7656, 0.4399, 0.0711], ["Sc", 0.2474, 0.0747, 0.0778], ["O", 0.4046, 0.1304, 0.0085], ["O", 0.9786, 0.3233, 0.4991], ["O", 0.638, 0.1305, 0.9702], ["Zr", 0.6161, 0.4918, 0.4748], ["Sc", 0.1595, 0.4542, 0.8777], ["O", 0.5236, 0.4599, 0.645], ["Zr", 0.0393, 0.6634, 0.6537], ["O", 0.4451, 0.5259, 0.0382], ["Sc", 0.8555, 0.8159, 0.8502], ["O", 0.1627, 0.0462, 0.9218], ["O", 0.1007, 0.1504, 0.1659], ["Sc", 0.2793, 0.8447, 0.5636], ["O", 0.2207, 0.711, 0.7066], ["O", 0.5445, 0.2074, 0.6727], ["Zr", 0.1816, 0.1406, 0.7626], ["O", 0.8183, 0.6564, 0.0394], ["O", 0.8943, 0.9885, 0.1681], ["O", 0.0018, 0.8415, 0.7303], ["O", 0.5275, 0.3193, 0.1178], ["O", 0.7821, 0.1945, 0.6825], ["O", 0.1185, 0.5665, 0.4844], ["Sc", 0.6797, 0.312, 0.9931], ["O", 0.1174, 0.0747, 0.4154], ["O", 0.6736, 0.6571, 0.4804], ["O", 0.7306, 0.379, 0.5457], ["O", 0.8602, 0.0131, 0.8649], ["O", 0.3364, 0.7605, 0.3911], ["Sc", 0.514, 0.1443, 0.1453], ["Sc", 0.7677, 0.0099, 0.3341], ["Sc", 0.7792, 0.7968, 0.5429], ["Zr", 0.8993, 0.1808, 0.8069], ["O", 0.434, 0.2314, 0.4853], ["O", 0.0662, 0.2669, 0.8535], ["Sc", 0.0279, 0.9597, 0.5718], ["Zr", 0.882, 0.7922, 0.1484], ["O", 0.2042, 0.9695, 0.6893], ["Sc", 0.1821, 0.4828, 0.1547], ["O", 0.9097, 0.6395, 0.7987], ["Sc", 0.3609, 0.9016, 0.2817], ["O", 0.7461, 0.8657, 0.0196], ["O", 0.6127, 0.8832, 0.5365], ["O", 0.2159, 0.5979, 0.0111], ["Sc", 0.4006, 0.3609, 0.9707], ["Zr", 0.8696, 0.5181, 0.9295], ["O", 0.7904, 0.3715, 0.8406], ["Sc", 0.7549, 0.5579, 0.2069], ["O", 0.6533, 0.4387, 0.3042], ["O", 0.21, 0.9299, 0.1798], ["O", 0.4985, 0.9865, 0.7339], ["O", 0.3625, 0.1004, 0.25], ["O", 0.166, 0.6396, 0.2521], ["O", 0.8807, 0.9373, 0.4801], ["O", 0.309, 0.4754, 0.567], ["Zr", 0.0397, 0.2588, 0.337], ["O", 0.3447, 0.218, 0.8023], ["O", 0.7507, 0.8313, 0.2749], ["O", 0.553, 0.3274, 0.8719], ["Sc", 0.0366, 0.2781, 0.0466], ["Sc", 0.6646, 0.34, 0.7133], ["Sc", 0.1487, 0.7641, 0.1046], ["O", 0.1992, 0.3106, 0.3883], ["O", 0.7332, 0.804, 0.7258], ["O", 0.3255, 0.4683, 0.2466], ["Zr", 0.3964, 0.3181, 0.6503], ["O", 0.4677, 0.6969, 0.8237], ["O", 0.8994, 0.6369, 0.2603], ["Zr", 0.2899, 0.1572, 0.4202]]}, "run_times": ["r²SCAN and HSE06 on the channel's crystal in our DFT code (8 atoms): 8 s on 16 vCPUs (Intel Xeon).", "melt, quench and vibrations of the glass with PET-MAD, 6 runs (106 atoms): 1,448 to 1,593 s each on 4 vCPUs (AMD EPYC, Intel Xeon).", "r²SCAN relaxation of the glass in our DFT code, 6 runs (106 atoms): 140 to 406 s each on 16 vCPUs (AMD EPYC, Intel Xeon).", "levels of the glass in our DFT code, once with HSE06 and twice with dielectric-dependent PBE0, 6 runs (106 atoms): 230 to 471 s each on 16 vCPUs (AMD EPYC, Intel Xeon).", "melt and quench of the insulator on the channel with PET-MAD, 10 runs (278 atoms): 584 to 1,831 s each on 16 vCPUs (AMD EPYC, Intel Xeon).", "r²SCAN relaxation of the stack in our DFT code, 10 runs (374 atoms): 157 to 409 s each on 16 vCPUs (AMD EPYC)."]}